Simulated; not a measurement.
{"formula": "Ti2NiC", "space_group": "Cmcm", "property": "plasma frequency and Fermi velocity", "method": {"name": "r²SCAN", "program": "The DFT code and BoltzTraP2 26.3.1", "known_error": "In our tests on 28 metals, its plasma frequencies missed the measured ones by 13% in the median and were mostly too high, most of all in the magnets Fe and FeSn, at 1.7 and 2.6 times the measured."}, "notes": ["BoltzTraP2 interpolated the bands from 927 irreducible k-points. The sums over the Fermi surface are at 300 K, without spin–orbit coupling. The plasma frequency is Drude's, unscreened. All electrons are taken to have one mean free path λ, which isn't calculated. Correlations that make electrons heavier are left out."], "values": {"plasma_frequency_eV": 4.17, "rms_fermi_velocity_1e5_m_per_s": 4.39, "resistivity_times_mean_free_path_1e-16_ohm_m2": 13.4, "lowest_plasma_frequency_eV": 1.74, "highest_plasma_frequency_eV": 5.2, "resistivity_times_mean_free_path_along_best_axis_1e-16_ohm_m2": 8.66, "resistivity_times_mean_free_path_along_worst_axis_1e-16_ohm_m2": 64.6}, "structure": {"cell": {"a": 3.1, "b": 19.746, "c": 3.164}, "sites": [["Ti", "4c", 0, 0.0905, 0.25], ["Ti", "4c", 0, 0.3012, 0.25], ["Ni", "4c", 0, 0.4557, 0.25], ["C", "4c", 0, 0.1947, 0.25]], "relaxed_in": "r²SCAN", "starting_structure": "a calculated one from the Alexandria database"}, "ground_state": {"method": "r²SCAN", "program": "dft", "energy_above_hull_meV_per_atom": 78, "magnetic_order": "none"}, "notes_on_the_results": {"notes": ["The plasma frequency is 5.20 eV along c, 4.70 along a and 1.74 along b, with a root mean square of 4.17. On their own k-mesh, these sums have 0.42 states per eV and atom at the Fermi level.", "The resistivity times λ is 8.66 × 10⁻¹⁶ Ω m² along c, 10.7 along a and 64.6 along b, with a harmonic mean of 13.4."]}, "run_times": {"this_property": ["r²SCAN single point with band energies (8 atoms, 560 k-points, bands at 144 k-points): 12 s on 4 vCPUs (AMD EPYC).", "r²SCAN single point with band energies, 4 runs (8 atoms, 560 k-points): from 8 s (bands at 417 k-points) to 20 s (bands at 927 k-points) on 16 vCPUs, summing to 49 s.", "BoltzTraP2, band interpolation and Boltzmann transport, 3 runs (8 atoms, 6 bands): from 4 s (144 irreducible k-points) to 7 s (927 irreducible k-points) on 4 vCPUs (Intel Xeon), summing to 16 s.", "Together these used 15 vCPU-minutes."]}}